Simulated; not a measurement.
{"formula": "Sr13Al6Ge8O", "space_group": "C2/m", "property": "electric field gradients and quadrupole couplings", "method": {"name": "r²SCAN", "program": "dft", "known_error": "In our tests on 74 crystals, 83 quadrupole couplings of various elements lay typically 10% from the measured ones, and within 25% four times in five, though small ones can be far off."}, "notes": ["The gradients are for atoms at rest. Vzz is the tensor's principal value of largest size. A coupling is the size of eQVzz/h, for the isotope's tabulated quadrupole moment Q (Stone, IAEA, INDC(NDS)-0833, 2021). A site's number counts its element's sites in the structure's order."], "caution": "Some of these results are doubtful; see the notes after them.", "values": {"sites": {"Sr1": {"Vzz_1e21_V_per_m2": -13.9, "asymmetry": 0.22, "isotope": "87Sr", "quadrupole_coupling_size_MHz": 103, "highest_NQR_line_MHz": 17.1}, "Sr2": {"Vzz_1e21_V_per_m2": -1.95, "asymmetry": 0.37, "isotope": "87Sr", "quadrupole_coupling_size_MHz": 14.4, "highest_NQR_line_MHz": 2.37}, "Sr3": {"Vzz_1e21_V_per_m2": -1.39, "asymmetry": 0.87, "isotope": "87Sr", "quadrupole_coupling_size_MHz": 10.2, "highest_NQR_line_MHz": 1.6}, "Sr4": {"Vzz_1e21_V_per_m2": -1.01, "asymmetry": 0.57, "isotope": "87Sr", "quadrupole_coupling_size_MHz": 7.46, "highest_NQR_line_MHz": 1.21}, "Sr5": {"Vzz_1e21_V_per_m2": 2.85, "asymmetry": 0.89, "isotope": "87Sr", "quadrupole_coupling_size_MHz": 21.0, "highest_NQR_line_MHz": 3.27}, "Sr6": {"Vzz_1e21_V_per_m2": -4.98, "asymmetry": 0.19, "isotope": "87Sr", "quadrupole_coupling_size_MHz": 36.7, "highest_NQR_line_MHz": 6.1}, "Sr7": {"Vzz_1e21_V_per_m2": -3.25, "asymmetry": 0.57, "isotope": "87Sr", "quadrupole_coupling_size_MHz": 24.0, "highest_NQR_line_MHz": 3.89}, "Al1": {"Vzz_1e21_V_per_m2": 1.66, "asymmetry": 0.7, "Vzz_axis": "along b", "isotope": "27Al", "quadrupole_coupling_size_MHz": 5.89, "highest_NQR_line_MHz": 1.64}, "Al2": {"Vzz_1e21_V_per_m2": 1.61, "asymmetry": 0.64, "Vzz_axis": "along b", "isotope": "27Al", "quadrupole_coupling_size_MHz": 5.71, "highest_NQR_line_MHz": 1.6}, "Al3": {"Vzz_1e21_V_per_m2": 2.06, "asymmetry": 0.45, "Vzz_axis": "along b", "isotope": "27Al", "quadrupole_coupling_size_MHz": 7.3, "highest_NQR_line_MHz": 2.11}, "Ge1": {"Vzz_1e21_V_per_m2": -5.11, "asymmetry": 0.31, "isotope": "73Ge", "quadrupole_coupling_size_MHz": 24.2, "highest_NQR_line_MHz": 4.0}, "Ge2": {"Vzz_1e21_V_per_m2": -5.27, "asymmetry": 0.04, "isotope": "73Ge", "quadrupole_coupling_size_MHz": 25.0, "highest_NQR_line_MHz": 4.16}, "Ge3": {"Vzz_1e21_V_per_m2": -2.23, "asymmetry": 0.62, "isotope": "73Ge", "quadrupole_coupling_size_MHz": 10.6, "highest_NQR_line_MHz": 1.7}, "Ge4": {"Vzz_1e21_V_per_m2": 1.91, "asymmetry": 0.32, "isotope": "73Ge", "quadrupole_coupling_size_MHz": 9.03, "highest_NQR_line_MHz": 1.49}, "O": {"Vzz_1e21_V_per_m2": 4.23, "asymmetry": 0.7, "isotope": "17O", "quadrupole_coupling_size_MHz": 2.62, "highest_NQR_line_MHz": 0.728}}}, "structure": {"cell": {"a": 22.933, "b": 4.846, "c": 17.627, "beta": 125.3}, "sites": [["Sr", "2a", 0, 0, 0], ["Sr", "4i", 0.3059, 0, 0.3524], ["Sr", "4i", 0.3062, 0, 0.1088], ["Sr", "4i", 0.3157, 0, 0.6096], ["Sr", "4i", 0.3476, 0, 0.8845], ["Sr", "4i", 0.4974, 0, 0.1397], ["Sr", "4i", 0.4984, 0, 0.3793], ["Al", "4i", 0.0654, 0, 0.3081], ["Al", "4i", 0.0687, 0, 0.5519], ["Al", "4i", 0.0722, 0, 0.7952], ["Ge", "4i", 0.1308, 0, 0.2328], ["Ge", "4i", 0.1332, 0, 0.9671], ["Ge", "4i", 0.14, 0, 0.4841], ["Ge", "4i", 0.1459, 0, 0.7297], ["O", "2b", 0, 0.5, 0]], "relaxed_in": "r²SCAN", "starting_structure": "a guess, made by putting other elements into another crystal's structure, and relaxing or resizing it with learned potentials"}, "ground_state": {"method": "r²SCAN", "program": "dft", "energy_above_hull_meV_per_atom": 0, "magnetic_order": "none"}, "notes_on_the_results": {"notes": ["At Al2, a coarser mesh of k-points changes the gradient by 5%.", "By Löwdin's projections, Al1's p orbital along the axis of Vzz holds 0.79 electrons, and the two across it 0.71 each on average; Al2's p orbital along the axis of Vzz holds 0.80 electrons, and the two across it 0.72 each on average; Al3's p orbital along the axis of Vzz holds 0.77 electrons, and the two across it 0.72 each on average. These counts move charge from anions to cations, so they compare only between sites with like neighbours, and to about 0.03 electron. In our tests an imbalance of under 0.2 electron followed the gradient poorly.", "At Sr1, Sr2, Sr3, Sr4, Sr5, Sr6, Sr7, Ge1, Ge2, Ge3, Ge4 and O, a coarser mesh of k-points may change the gradient by up to a quarter, or by 0.04 × 10²¹ V/m² where it is small.", "Where the asymmetry is near 1, Vzz's sign and axis say little."]}, "run_times": {"this_property": ["r²SCAN single point with electric field gradients, 2 runs (28 atoms): 22 s (81 k-points) and 29 s (135 k-points) on 16 vCPUs (AMD EPYC).", "r²SCAN single point (28 atoms, 120 k-points): 47 s on 16 vCPUs (AMD EPYC).", "Together these used 26 vCPU-minutes."]}}